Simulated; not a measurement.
{"material": "amorphous Nb₀.₉Sr₀.₁O₂.₃₅ on GaN", "family": "amorphous insulators on GaN and silicon carbide", "design": {"channel": "GaN", "host": "Nb", "guest": "Sr", "share": 0.1, "nitrogen": 0}, "what": "one periodic stack of amorphous Nb₀.₉Sr₀.₁O₂.₃₅ and GaN(0001), with two interfaces", "formula": "Ga120Nb28Sr3H18N120O82", "method": "Quenched from the melt with the learned potential PET-MAD, and partly relaxed in r²SCAN with the channel's inner planes held. The barriers use this stack's line-up, HSE06 edges for the channel, and dielectric-dependent PBE0 edges for the vibrating glass. The channel is two mirrored halves, whose backs are capped with hydrogen and face each other across a gap.", "check_against_measurements": {"summary": "Barriers for holes were compared with 18 photoemission values from three groups, mostly of simple oxides on GaN. A change of insulator within one group's values was 0.63 eV off, against 1.03 eV for predicting no change, but among the metal oxides alone it was hardly better than predicting no change. Barriers for electrons failed the same check (1.6 eV off, no better than no change), and oxynitrides, the interface's own dipole and the other properties are unchecked.", "properties": {"barrier for holes": {"bar": "missed, with an error in a change of 0.63 eV, where 0.5 was allowed and predicting no change gives 1.03", "least_change_taken_as_resolved": "0.65 eV"}}, "failed": {"barrier for electrons": "an error in a change of 1.63 eV, against a bar of 0.50 and 1.60 for predicting no change"}}, "known_limit": "Against 12 measured cases on GaN and SiC, ten of this method's conduction edges were within about 0.8 eV, as often high as low. MgO's was about 3 eV too low, and that of an oxide of Al and Ti 1.5 eV too high. So a change in the barrier for electrons between insulators was no better than predicting none.", "caveats": ["By our own rule, a cell is partly crystallised if its cations' strongest Bragg peak is over half a perfect crystal's. Glassy ones have 0.15 to 0.4 of it, and some lie between.", "The hybrid's gaps of these glasses can miss those of real films by about 2 eV either way. Silica's is 9.9 eV against a measured 8.9 (Afanas'ev and Stesmans, 2000), and MgO's barriers on GaN are 2.3 eV for holes and 0.1 for electrons, against a measured 1.2 and 2.8 (Supardan and colleagues, 2019)."], "quench_ps": 14.7, "partly_crystallised": false, "strongest_bragg_peak_of_the_cations": 0.28, "barriers_ev": {"electrons": 0.985, "holes": 1.11}, "r2scan_gap_at_one_k_point_ev": 2.362, "largest_force_left_ev_angstrom": 0.222, "structure_from_learned_potential": {"lattice_angstrom": [[9.567, 5.524, 0.0], [-9.567, 5.524, 0.0], [0.0, 0.0, 50.28]], "sites_fractional": [["Ga", 0.0013, 0.5016, 0.5593], ["Ga", 0.1704, 0.8394, 0.5576], ["Ga", 0.9977, 0.0015, 0.5563], ["Ga", 0.1681, 0.3333, 0.5581], ["Ga", 0.3281, 0.6638, 0.5593], ["Ga", 0.3306, 0.1677, 0.5552], ["Ga", 0.5009, 0.5021, 0.5577], ["Ga", 0.6612, 0.8412, 0.5608], ["Ga", 0.4959, 0.0053, 0.5556], ["Ga", 0.6648, 0.3365, 0.5557], ["Ga", 0.8399, 0.669, 0.5589], ["Ga", 0.8305, 0.1695, 0.5571], ["N", 0.1641, 0.6684, 0.5461], ["N", 0.3308, 0.0027, 0.5431], ["N", 0.1626, 0.1671, 0.5442], ["N", 0.334, 0.5015, 0.5452], ["N", 0.4934, 0.8327, 0.5459], ["N", 0.4989, 0.3364, 0.5441], ["N", 0.6703, 0.674, 0.5484], ["N", 0.8289, 0.0008, 0.5458], ["N", 0.6657, 0.1708, 0.5438], ["N", 0.8367, 0.5026, 0.545], ["N", 0.001, 0.8356, 0.5448], ["N", 0.0014, 0.3355, 0.5462], ["Ga", 0.1663, 0.6668, 0.5069], ["Ga", 0.3326, 0.9999, 0.5052], ["Ga", 0.1658, 0.1669, 0.5058], ["Ga", 0.3333, 0.5003, 0.5065], ["Ga", 0.4989, 0.8323, 0.5068], ["Ga", 0.5, 0.334, 0.5057], ["Ga", 0.6678, 0.6684, 0.5075], ["Ga", 0.8321, 0.9995, 0.5066], ["Ga", 0.6667, 0.1673, 0.5056], ["Ga", 0.8348, 0.501, 0.5063], ["Ga", 0.0004, 0.8333, 0.5063], ["Ga", 0.0005, 0.334, 0.5068], ["N", 0.0, 0.5, 0.4936], ["N", 0.1667, 0.8333, 0.4936], ["N", 0.0, 0.0, 0.4936], ["N", 0.1667, 0.3333, 0.4936], ["N", 0.3333, 0.6667, 0.4936], ["N", 0.3333, 0.1667, 0.4936], ["N", 0.5, 0.5, 0.4936], ["N", 0.6667, 0.8333, 0.4936], ["N", 0.5, 0.0, 0.4936], ["N", 0.6667, 0.3333, 0.4936], ["N", 0.8333, 0.6667, 0.4936], ["N", 0.8333, 0.1667, 0.4936], ["Ga", 0.0, 0.5, 0.4547], ["Ga", 0.1667, 0.8333, 0.4547], ["Ga", 0.0, 0.0, 0.4547], ["Ga", 0.1667, 0.3333, 0.4547], ["Ga", 0.3333, 0.6667, 0.4547], ["Ga", 0.3333, 0.1667, 0.4547], ["Ga", 0.5, 0.5, 0.4547], ["Ga", 0.6667, 0.8333, 0.4547], ["Ga", 0.5, 0.0, 0.4547], ["Ga", 0.6667, 0.3333, 0.4547], ["Ga", 0.8333, 0.6667, 0.4547], ["Ga", 0.8333, 0.1667, 0.4547], ["N", 0.1667, 0.6667, 0.442], ["N", 0.3333, 1.0, 0.442], ["N", 0.1667, 0.1667, 0.442], ["N", 0.3333, 0.5, 0.442], ["N", 0.5, 0.8333, 0.442], ["N", 0.5, 0.3333, 0.442], ["N", 0.6667, 0.6667, 0.442], ["N", 0.8333, 1.0, 0.442], ["N", 0.6667, 0.1667, 0.442], ["N", 0.8333, 0.5, 0.442], ["N", 0.0, 0.8333, 0.442], ["N", 1.0, 0.3333, 0.442], ["Ga", 0.1667, 0.6667, 0.4031], ["Ga", 0.3333, 1.0, 0.4031], ["Ga", 0.1667, 0.1667, 0.4031], ["Ga", 0.3333, 0.5, 0.4031], ["Ga", 0.5, 0.8333, 0.4031], ["Ga", 0.5, 0.3333, 0.4031], ["Ga", 0.6667, 0.6667, 0.4031], ["Ga", 0.8333, 1.0, 0.4031], ["Ga", 0.6667, 0.1667, 0.4031], ["Ga", 0.8333, 0.5, 0.4031], ["Ga", 0.0, 0.8333, 0.4031], ["Ga", 1.0, 0.3333, 0.4031], ["N", 0.0, 0.5, 0.3903], ["N", 0.1667, 0.8333, 0.3903], ["N", 0.0, 0.0, 0.3903], ["N", 0.1667, 0.3333, 0.3903], ["N", 0.3333, 0.6667, 0.3903], ["N", 0.3333, 0.1667, 0.3903], ["N", 0.5, 0.5, 0.3903], ["N", 0.6667, 0.8333, 0.3903], ["N", 0.5, 0.0, 0.3903], ["N", 0.6667, 0.3333, 0.3903], ["N", 0.8333, 0.6667, 0.3903], ["N", 0.8333, 0.1667, 0.3903], ["Ga", 0.0, 0.5, 0.3514], ["Ga", 0.1667, 0.8333, 0.3514], ["Ga", 0.0, 0.0, 0.3514], ["Ga", 0.1667, 0.3333, 0.3514], ["Ga", 0.3333, 0.6667, 0.3514], ["Ga", 0.3333, 0.1667, 0.3514], ["Ga", 0.5, 0.5, 0.3514], ["Ga", 0.6667, 0.8333, 0.3514], ["Ga", 0.5, 0.0, 0.3514], ["Ga", 0.6667, 0.3333, 0.3514], ["Ga", 0.8333, 0.6667, 0.3514], ["Ga", 0.8333, 0.1667, 0.3514], ["N", 0.1667, 0.6667, 0.3387], ["N", 0.3333, 1.0, 0.3387], ["N", 0.1667, 0.1667, 0.3387], ["N", 0.3333, 0.5, 0.3387], ["N", 0.5, 0.8333, 0.3387], ["N", 0.5, 0.3333, 0.3387], ["N", 0.6667, 0.6667, 0.3387], ["N", 0.8333, 1.0, 0.3387], ["N", 0.6667, 0.1667, 0.3387], ["N", 0.8333, 0.5, 0.3387], ["N", 0.0, 0.8333, 0.3387], ["N", 1.0, 0.3333, 0.3387], ["H", 0.3333, 1.0, 0.3184], ["H", 0.1667, 0.1667, 0.3184], ["H", 0.3333, 0.5, 0.3184], ["H", 0.5, 0.8333, 0.3184], ["H", 0.6667, 0.6667, 0.3184], ["H", 0.6667, 0.1667, 0.3184], ["H", 0.8333, 0.5, 0.3184], ["H", 0.0, 0.8333, 0.3184], ["H", 1.0, 0.3333, 0.3184], ["Ga", 0.9978, 0.5002, 0.0002], ["Ga", 0.1639, 0.8328, 0.9983], ["Ga", 0.0035, 0.0059, 0.0015], ["Ga", 0.1684, 0.3358, 0.0013], ["Ga", 0.3378, 0.6711, 0.9989], ["Ga", 0.3347, 0.17, 0.0017], ["Ga", 0.5, 0.5015, 0.0007], ["Ga", 0.672, 0.8401, 0.0008], ["Ga", 0.5046, 0.0021, 0.0005], ["Ga", 0.6664, 0.3364, 0.0014], ["Ga", 0.8286, 0.6657, 0.9973], ["Ga", 0.8357, 0.1704, 0.0017], ["N", 0.1679, 0.6681, 0.0112], ["N", 0.3329, 0.9988, 0.0115], ["N", 0.1693, 0.1697, 0.0144], ["N", 0.3347, 0.5046, 0.0127], ["N", 0.5026, 0.8348, 0.0135], ["N", 0.5005, 0.3355, 0.0142], ["N", 0.6671, 0.67, 0.0122], ["N", 0.8364, 0.0041, 0.0141], ["N", 0.6686, 0.1706, 0.0132], ["N", 0.8334, 0.5044, 0.013], ["N", 0.9974, 0.8329, 0.0115], ["N", 0.0023, 0.3373, 0.0133], ["Ga", 0.1672, 0.667, 0.0508], ["Ga", 0.333, 0.9993, 0.0511], ["Ga", 0.167, 0.1671, 0.0524], ["Ga", 0.334, 0.5012, 0.0515], ["Ga", 0.5004, 0.833, 0.0517], ["Ga", 0.5002, 0.3338, 0.0522], ["Ga", 0.6675, 0.6672, 0.0512], ["Ga", 0.8336, 0.0002, 0.0523], ["Ga", 0.6668, 0.1672, 0.0519], ["Ga", 0.8334, 0.5012, 0.0515], ["Ga", 0.9992, 0.8324, 0.0508], ["Ga", 0.0005, 0.3341, 0.0519], ["N", 0.0, 0.5, 0.0644], ["N", 0.1667, 0.8333, 0.0644], ["N", 0.0, 0.0, 0.0644], ["N", 0.1667, 0.3333, 0.0644], ["N", 0.3333, 0.6667, 0.0644], ["N", 0.3333, 0.1667, 0.0644], ["N", 0.5, 0.5, 0.0644], ["N", 0.6667, 0.8333, 0.0644], ["N", 0.5, 0.0, 0.0644], ["N", 0.6667, 0.3333, 0.0644], ["N", 0.8333, 0.6667, 0.0644], ["N", 0.8333, 0.1667, 0.0644], ["Ga", 0.0, 0.5, 0.1033], ["Ga", 0.1667, 0.8333, 0.1033], ["Ga", 0.0, 0.0, 0.1033], ["Ga", 0.1667, 0.3333, 0.1033], ["Ga", 0.3333, 0.6667, 0.1033], ["Ga", 0.3333, 0.1667, 0.1033], ["Ga", 0.5, 0.5, 0.1033], ["Ga", 0.6667, 0.8333, 0.1033], ["Ga", 0.5, 0.0, 0.1033], ["Ga", 0.6667, 0.3333, 0.1033], ["Ga", 0.8333, 0.6667, 0.1033], ["Ga", 0.8333, 0.1667, 0.1033], ["N", 0.1667, 0.6667, 0.116], ["N", 0.3333, 1.0, 0.116], ["N", 0.1667, 0.1667, 0.116], ["N", 0.3333, 0.5, 0.116], ["N", 0.5, 0.8333, 0.116], ["N", 0.5, 0.3333, 0.116], ["N", 0.6667, 0.6667, 0.116], ["N", 0.8333, 1.0, 0.116], ["N", 0.6667, 0.1667, 0.116], ["N", 0.8333, 0.5, 0.116], ["N", 0.0, 0.8333, 0.116], ["N", 1.0, 0.3333, 0.116], ["Ga", 0.1667, 0.6667, 0.155], ["Ga", 0.3333, 1.0, 0.155], ["Ga", 0.1667, 0.1667, 0.155], ["Ga", 0.3333, 0.5, 0.155], ["Ga", 0.5, 0.8333, 0.155], ["Ga", 0.5, 0.3333, 0.155], ["Ga", 0.6667, 0.6667, 0.155], ["Ga", 0.8333, 1.0, 0.155], ["Ga", 0.6667, 0.1667, 0.155], ["Ga", 0.8333, 0.5, 0.155], ["Ga", 0.0, 0.8333, 0.155], ["Ga", 1.0, 0.3333, 0.155], ["N", 0.0, 0.5, 0.1677], ["N", 0.1667, 0.8333, 0.1677], ["N", 0.0, 0.0, 0.1677], ["N", 0.1667, 0.3333, 0.1677], ["N", 0.3333, 0.6667, 0.1677], ["N", 0.3333, 0.1667, 0.1677], ["N", 0.5, 0.5, 0.1677], ["N", 0.6667, 0.8333, 0.1677], ["N", 0.5, 0.0, 0.1677], ["N", 0.6667, 0.3333, 0.1677], ["N", 0.8333, 0.6667, 0.1677], ["N", 0.8333, 0.1667, 0.1677], ["Ga", 0.0, 0.5, 0.2066], ["Ga", 0.1667, 0.8333, 0.2066], ["Ga", 0.0, 0.0, 0.2066], ["Ga", 0.1667, 0.3333, 0.2066], ["Ga", 0.3333, 0.6667, 0.2066], ["Ga", 0.3333, 0.1667, 0.2066], ["Ga", 0.5, 0.5, 0.2066], ["Ga", 0.6667, 0.8333, 0.2066], ["Ga", 0.5, 0.0, 0.2066], ["Ga", 0.6667, 0.3333, 0.2066], ["Ga", 0.8333, 0.6667, 0.2066], ["Ga", 0.8333, 0.1667, 0.2066], ["N", 0.1667, 0.6667, 0.2193], ["N", 0.3333, 1.0, 0.2193], ["N", 0.1667, 0.1667, 0.2193], ["N", 0.3333, 0.5, 0.2193], ["N", 0.5, 0.8333, 0.2193], ["N", 0.5, 0.3333, 0.2193], ["N", 0.6667, 0.6667, 0.2193], ["N", 0.8333, 1.0, 0.2193], ["N", 0.6667, 0.1667, 0.2193], ["N", 0.8333, 0.5, 0.2193], ["N", 0.0, 0.8333, 0.2193], ["N", 1.0, 0.3333, 0.2193], ["H", 0.3333, 1.0, 0.2396], ["H", 0.1667, 0.1667, 0.2396], ["H", 0.3333, 0.5, 0.2396], ["H", 0.5, 0.8333, 0.2396], ["H", 0.6667, 0.6667, 0.2396], ["H", 0.6667, 0.1667, 0.2396], ["H", 0.8333, 0.5, 0.2396], ["H", 0.0, 0.8333, 0.2396], ["H", 1.0, 0.3333, 0.2396], ["O", 0.3711, 0.7035, 0.9626], ["Nb", 0.7153, 0.3062, 0.8423], ["Nb", 0.4441, 0.2614, 0.7417], ["O", 0.2468, 0.1134, 0.8726], ["O", 0.1071, 0.0905, 0.6843], ["O", 0.2962, 0.4481, 0.6383], ["Nb", 0.0615, 0.8261, 0.9293], ["O", 0.6796, 0.3901, 0.5915], ["O", 0.63, 0.8838, 0.5961], ["O", 0.7516, 0.5736, 0.6978], ["O", 0.8982, 0.1396, 0.6925], ["O", 0.7305, 0.043, 0.6466], ["O", 0.487, 0.1793, 0.9186], ["Nb", 0.3482, 0.0521, 0.6189], ["O", 0.1735, 0.8424, 0.9], ["O", 0.8332, 0.6967, 0.7498], ["O", 0.4864, 0.4826, 0.5947], ["O", 0.9341, 0.6297, 0.9198], ["Nb", 0.5134, 0.8462, 0.9428], ["O", 0.4575, 0.9126, 0.9149], ["O", 0.7321, 0.202, 0.8723], ["Sr", 0.1754, 0.6877, 0.6934], ["O", 0.9631, 0.7849, 0.8457], ["Nb", 0.7717, 0.6141, 0.8541], ["O", 0.3391, 0.197, 0.9654], ["O", 0.4036, 0.2404, 0.701], ["O", 0.7523, 0.6889, 0.8882], ["O", 0.7652, 0.3003, 0.9206], ["O", 0.2654, 0.9311, 0.6864], ["Nb", 0.855, 0.0391, 0.943], ["O", 0.985, 0.9014, 0.7924], ["O", 0.8048, 0.6391, 0.9608], ["Nb", 0.079, 0.8472, 0.8164], ["O", 0.434, 0.9432, 0.7854], ["O", 0.1354, 0.8163, 0.9615], ["O", 0.8509, 0.1654, 0.9652], ["O", 0.6145, 0.1092, 0.824], ["O", 0.7135, 0.0234, 0.9189], ["O", 0.4792, 0.2102, 0.778], ["Nb", 0.724, 0.683, 0.9247], ["O", 0.1925, 0.8804, 0.5938], ["O", 0.9005, 0.6765, 0.5947], ["Nb", 0.3464, 0.3483, 0.6145], ["O", 0.2433, 0.1362, 0.7403], ["O", 0.4099, 0.0449, 0.7314], ["O", 0.8079, 0.5414, 0.6451], ["O", 0.0661, 0.46, 0.7787], ["O", 0.6431, 0.334, 0.7277], ["O", 0.3245, 0.1767, 0.5915], ["Nb", 0.8214, 0.4602, 0.9404], ["O", 0.1833, 0.0341, 0.9267], ["Sr", 0.6022, 0.476, 0.7954], ["Sr", 0.5963, 0.3262, 0.6722], ["Nb", 0.8008, 0.5139, 0.7317], ["O", 0.4906, 0.0451, 0.5911], ["O", 0.2675, 0.9873, 0.8218], ["O", 0.1485, 0.8557, 0.7617], ["O", 0.8748, 0.3362, 0.822], ["O", 0.3175, 0.7513, 0.7331], ["O", 0.7195, 0.4347, 0.8697], ["O", 0.8111, 0.4715, 0.7706], ["O", 0.7888, 0.8395, 0.6879], ["O", 0.9123, 0.9907, 0.7408], ["Nb", 0.0137, 0.8565, 0.6129], ["O", 0.4749, 0.0245, 0.6381], ["O", 0.044, 0.893, 0.7164], ["O", 0.2834, 0.6204, 0.5946], ["Nb", 0.6438, 0.0381, 0.6139], ["Nb", 0.8187, 0.444, 0.6159], ["O", 0.7914, 0.165, 0.5927], ["Nb", 0.8556, 0.2255, 0.663], ["Nb", 0.9837, 0.8721, 0.7532], ["O", 0.1847, 0.3247, 0.5947], ["O", 0.5021, 0.4831, 0.9644], ["Nb", 0.6183, 0.1223, 0.9022], ["O", 0.0732, 0.6847, 0.8067], ["O", 0.1777, 0.3304, 0.9652], ["Nb", 0.4894, 0.3413, 0.9426], ["O", 0.9531, 0.4744, 0.9645], ["O", 0.7029, 0.875, 0.964], ["O", 0.0135, 0.1623, 0.9213], ["O", 0.8015, 0.3179, 0.6836], ["O", 0.1743, 0.9644, 0.6366], ["O", 0.1826, 0.6326, 0.646], ["O", 0.5416, 0.284, 0.8275], ["Nb", 0.9469, 0.4853, 0.7959], ["O", 0.9855, 0.9785, 0.5932], ["O", 0.7352, 0.2722, 0.6334], ["Nb", 0.4611, 0.0978, 0.8084], ["Nb", 0.2421, 0.0604, 0.7028], ["O", 0.6374, 0.6173, 0.8359], ["Nb", 0.3326, 0.8916, 0.7528], ["Nb", 0.1726, 0.5081, 0.6229], ["O", 0.8016, 0.5122, 0.8242], ["Nb", 0.9332, 0.9981, 0.7029], ["O", 0.8901, 0.8118, 0.6411], ["O", 0.6521, 0.3417, 0.9646], ["O", 0.0169, 0.0443, 0.9656], ["O", 0.4809, 0.429, 0.7528], ["O", 0.5855, 0.5817, 0.6558], ["O", 0.9928, 0.4811, 0.598], ["Nb", 0.1727, 0.2015, 0.9412], ["O", 0.0118, 0.3456, 0.6433], ["O", 0.6525, 0.4786, 0.9226], ["O", 0.5794, 0.7167, 0.9249], ["O", 0.8977, 0.8625, 0.9275], ["Nb", 0.7568, 0.6736, 0.6666], ["O", 0.3371, 0.3216, 0.9214], ["O", 0.4026, 0.2368, 0.6368], ["Nb", 0.3115, 0.0427, 0.8947], ["O", 0.534, 0.9909, 0.9652], ["O", 0.9646, 0.544, 0.7209], ["O", 0.4694, 0.0581, 0.8756]]}, "structure_after_r2scan": {"lattice_angstrom": [[9.567, 5.524, 0.0], [-9.567, 5.524, 0.0], [0.0, 0.0, 50.28]], "sites_fractional": [["Ga", 0.0009, 0.4988, 0.5591], ["Ga", 0.1696, 0.8367, 0.5573], ["Ga", 0.9988, 0.9987, 0.5578], ["Ga", 0.1687, 0.3302, 0.5582], ["Ga", 0.329, 0.6612, 0.5596], ["Ga", 0.3309, 0.1646, 0.5556], ["Ga", 0.501, 0.4986, 0.5581], ["Ga", 0.662, 0.8374, 0.5598], ["Ga", 0.4972, 0.0029, 0.5555], ["Ga", 0.668, 0.3337, 0.5569], ["Ga", 0.8416, 0.6675, 0.558], ["Ga", 0.8301, 0.1667, 0.5587], ["N", 0.1653, 0.666, 0.5462], ["N", 0.3316, 0.0004, 0.5432], ["N", 0.163, 0.1639, 0.5445], ["N", 0.335, 0.4991, 0.5454], ["N", 0.4935, 0.8301, 0.5457], ["N", 0.5011, 0.3334, 0.5448], ["N", 0.67, 0.6703, 0.548], ["N", 0.8313, 0.9999, 0.5463], ["N", 0.6673, 0.168, 0.5441], ["N", 0.8369, 0.5002, 0.5448], ["N", 0.0025, 0.8358, 0.5443], ["N", 0.0009, 0.3316, 0.5463], ["Ga", 0.1664, 0.6664, 0.507], ["Ga", 0.3328, 0.9998, 0.5054], ["Ga", 0.1656, 0.1663, 0.5061], ["Ga", 0.3334, 0.5, 0.5067], ["Ga", 0.4986, 0.8321, 0.5067], ["Ga", 0.5005, 0.3335, 0.5062], ["Ga", 0.6675, 0.6677, 0.5074], ["Ga", 0.833, 0.0002, 0.507], ["Ga", 0.6673, 0.1673, 0.5059], ["Ga", 0.8345, 0.5003, 0.5064], ["Ga", 0.0007, 0.834, 0.5062], ["Ga", 0.0001, 0.333, 0.5071], ["N", 0.0, 0.5, 0.4936], ["N", 0.1667, 0.8333, 0.4936], ["N", 0.0, 0.0, 0.4936], ["N", 0.1667, 0.3333, 0.4936], ["N", 0.3333, 0.6667, 0.4936], ["N", 0.3333, 0.1667, 0.4936], ["N", 0.5, 0.5, 0.4936], ["N", 0.6667, 0.8333, 0.4936], ["N", 0.5, 0.0, 0.4936], ["N", 0.6667, 0.3333, 0.4936], ["N", 0.8333, 0.6667, 0.4936], ["N", 0.8333, 0.1667, 0.4936], ["Ga", 0.0, 0.5, 0.4547], ["Ga", 0.1667, 0.8333, 0.4547], ["Ga", 0.0, 0.0, 0.4547], ["Ga", 0.1667, 0.3333, 0.4547], ["Ga", 0.3333, 0.6667, 0.4547], ["Ga", 0.3333, 0.1667, 0.4547], ["Ga", 0.5, 0.5, 0.4547], ["Ga", 0.6667, 0.8333, 0.4547], ["Ga", 0.5, 0.0, 0.4547], ["Ga", 0.6667, 0.3333, 0.4547], ["Ga", 0.8333, 0.6667, 0.4547], ["Ga", 0.8333, 0.1667, 0.4547], ["N", 0.1667, 0.6667, 0.442], ["N", 0.3333, 1.0, 0.442], ["N", 0.1667, 0.1667, 0.442], ["N", 0.3333, 0.5, 0.442], ["N", 0.5, 0.8333, 0.442], ["N", 0.5, 0.3333, 0.442], ["N", 0.6667, 0.6667, 0.442], ["N", 0.8333, 1.0, 0.442], ["N", 0.6667, 0.1667, 0.442], ["N", 0.8333, 0.5, 0.442], ["N", 0.0, 0.8333, 0.442], ["N", 1.0, 0.3333, 0.442], ["Ga", 0.1667, 0.6667, 0.4031], ["Ga", 0.3333, 1.0, 0.4031], ["Ga", 0.1667, 0.1667, 0.4031], ["Ga", 0.3333, 0.5, 0.4031], ["Ga", 0.5, 0.8333, 0.4031], ["Ga", 0.5, 0.3333, 0.4031], ["Ga", 0.6667, 0.6667, 0.4031], ["Ga", 0.8333, 1.0, 0.4031], ["Ga", 0.6667, 0.1667, 0.4031], ["Ga", 0.8333, 0.5, 0.4031], ["Ga", 0.0, 0.8333, 0.4031], ["Ga", 1.0, 0.3333, 0.4031], ["N", 0.0, 0.5, 0.3903], ["N", 0.1667, 0.8333, 0.3903], ["N", 0.0, 0.0, 0.3903], ["N", 0.1667, 0.3333, 0.3903], ["N", 0.3333, 0.6667, 0.3903], ["N", 0.3333, 0.1667, 0.3903], ["N", 0.5, 0.5, 0.3903], ["N", 0.6667, 0.8333, 0.3903], ["N", 0.5, 0.0, 0.3903], ["N", 0.6667, 0.3333, 0.3903], ["N", 0.8333, 0.6667, 0.3903], ["N", 0.8333, 0.1667, 0.3903], ["Ga", 0.0, 0.5, 0.3514], ["Ga", 0.1667, 0.8333, 0.3514], ["Ga", 0.0, 0.0, 0.3514], ["Ga", 0.1667, 0.3333, 0.3514], ["Ga", 0.3333, 0.6667, 0.3514], ["Ga", 0.3333, 0.1667, 0.3514], ["Ga", 0.5, 0.5, 0.3514], ["Ga", 0.6667, 0.8333, 0.3514], ["Ga", 0.5, 0.0, 0.3514], ["Ga", 0.6667, 0.3333, 0.3514], ["Ga", 0.8333, 0.6667, 0.3514], ["Ga", 0.8333, 0.1667, 0.3514], ["N", 0.1667, 0.6667, 0.3387], ["N", 0.3333, 1.0, 0.3387], ["N", 0.1667, 0.1667, 0.3387], ["N", 0.3333, 0.5, 0.3387], ["N", 0.5, 0.8333, 0.3387], ["N", 0.5, 0.3333, 0.3387], ["N", 0.6667, 0.6667, 0.3387], ["N", 0.8333, 1.0, 0.3387], ["N", 0.6667, 0.1667, 0.3387], ["N", 0.8333, 0.5, 0.3387], ["N", 0.0, 0.8333, 0.3387], ["N", 1.0, 0.3333, 0.3387], ["H", 0.3333, 1.0, 0.3184], ["H", 0.1667, 0.1667, 0.3184], ["H", 0.3333, 0.5, 0.3184], ["H", 0.5, 0.8333, 0.3184], ["H", 0.6667, 0.6667, 0.3184], ["H", 0.6667, 0.1667, 0.3184], ["H", 0.8333, 0.5, 0.3184], ["H", 0.0, 0.8333, 0.3184], ["H", 1.0, 0.3333, 0.3184], ["Ga", 0.9981, 0.4999, 0.0002], ["Ga", 0.1637, 0.8324, 0.9985], ["Ga", 0.0027, 0.004, 0.0014], ["Ga", 0.1681, 0.335, 0.0011], ["Ga", 0.3381, 0.6711, 0.9985], ["Ga", 0.3336, 0.1691, 0.0014], ["Ga", 0.4996, 0.5005, 0.0005], ["Ga", 0.6706, 0.8385, 0.0007], ["Ga", 0.5043, 0.0012, 0.0001], ["Ga", 0.6658, 0.3357, 0.0013], ["Ga", 0.8294, 0.6645, 0.9974], ["Ga", 0.8358, 0.1696, 0.0018], ["N", 0.1684, 0.6677, 0.0112], ["N", 0.3332, 0.9987, 0.0114], ["N", 0.1683, 0.1687, 0.0141], ["N", 0.3344, 0.5042, 0.0124], ["N", 0.5023, 0.8344, 0.0133], ["N", 0.4998, 0.3345, 0.014], ["N", 0.6672, 0.669, 0.012], ["N", 0.8359, 0.0029, 0.0139], ["N", 0.6683, 0.1696, 0.0129], ["N", 0.8334, 0.5026, 0.0131], ["N", 0.9975, 0.8322, 0.0117], ["N", 0.0023, 0.3368, 0.0132], ["Ga", 0.1673, 0.6669, 0.0508], ["Ga", 0.3331, 0.9993, 0.051], ["Ga", 0.1668, 0.167, 0.0523], ["Ga", 0.3338, 0.5012, 0.0513], ["Ga", 0.5002, 0.833, 0.0516], ["Ga", 0.5001, 0.3337, 0.0521], ["Ga", 0.6674, 0.6671, 0.0511], ["Ga", 0.8336, 0.0001, 0.0522], ["Ga", 0.6667, 0.167, 0.0517], ["Ga", 0.8334, 0.501, 0.0515], ["Ga", 0.999, 0.8323, 0.0509], ["Ga", 0.0005, 0.3341, 0.0518], ["N", 0.0, 0.5, 0.0644], ["N", 0.1667, 0.8333, 0.0644], ["N", 0.0, 0.0, 0.0644], ["N", 0.1667, 0.3333, 0.0644], ["N", 0.3333, 0.6667, 0.0644], ["N", 0.3333, 0.1667, 0.0644], ["N", 0.5, 0.5, 0.0644], ["N", 0.6667, 0.8333, 0.0644], ["N", 0.5, 0.0, 0.0644], ["N", 0.6667, 0.3333, 0.0644], ["N", 0.8333, 0.6667, 0.0644], ["N", 0.8333, 0.1667, 0.0644], ["Ga", 0.0, 0.5, 0.1033], ["Ga", 0.1667, 0.8333, 0.1033], ["Ga", 0.0, 0.0, 0.1033], ["Ga", 0.1667, 0.3333, 0.1033], ["Ga", 0.3333, 0.6667, 0.1033], ["Ga", 0.3333, 0.1667, 0.1033], ["Ga", 0.5, 0.5, 0.1033], ["Ga", 0.6667, 0.8333, 0.1033], ["Ga", 0.5, 0.0, 0.1033], ["Ga", 0.6667, 0.3333, 0.1033], ["Ga", 0.8333, 0.6667, 0.1033], ["Ga", 0.8333, 0.1667, 0.1033], ["N", 0.1667, 0.6667, 0.116], ["N", 0.3333, 1.0, 0.116], ["N", 0.1667, 0.1667, 0.116], ["N", 0.3333, 0.5, 0.116], ["N", 0.5, 0.8333, 0.116], ["N", 0.5, 0.3333, 0.116], ["N", 0.6667, 0.6667, 0.116], ["N", 0.8333, 1.0, 0.116], ["N", 0.6667, 0.1667, 0.116], ["N", 0.8333, 0.5, 0.116], ["N", 0.0, 0.8333, 0.116], ["N", 1.0, 0.3333, 0.116], ["Ga", 0.1667, 0.6667, 0.155], ["Ga", 0.3333, 1.0, 0.155], ["Ga", 0.1667, 0.1667, 0.155], ["Ga", 0.3333, 0.5, 0.155], ["Ga", 0.5, 0.8333, 0.155], ["Ga", 0.5, 0.3333, 0.155], ["Ga", 0.6667, 0.6667, 0.155], ["Ga", 0.8333, 1.0, 0.155], ["Ga", 0.6667, 0.1667, 0.155], ["Ga", 0.8333, 0.5, 0.155], ["Ga", 0.0, 0.8333, 0.155], ["Ga", 1.0, 0.3333, 0.155], ["N", 0.0, 0.5, 0.1677], ["N", 0.1667, 0.8333, 0.1677], ["N", 0.0, 0.0, 0.1677], ["N", 0.1667, 0.3333, 0.1677], ["N", 0.3333, 0.6667, 0.1677], ["N", 0.3333, 0.1667, 0.1677], ["N", 0.5, 0.5, 0.1677], ["N", 0.6667, 0.8333, 0.1677], ["N", 0.5, 0.0, 0.1677], ["N", 0.6667, 0.3333, 0.1677], ["N", 0.8333, 0.6667, 0.1677], ["N", 0.8333, 0.1667, 0.1677], ["Ga", 0.0, 0.5, 0.2066], ["Ga", 0.1667, 0.8333, 0.2066], ["Ga", 0.0, 0.0, 0.2066], ["Ga", 0.1667, 0.3333, 0.2066], ["Ga", 0.3333, 0.6667, 0.2066], ["Ga", 0.3333, 0.1667, 0.2066], ["Ga", 0.5, 0.5, 0.2066], ["Ga", 0.6667, 0.8333, 0.2066], ["Ga", 0.5, 0.0, 0.2066], ["Ga", 0.6667, 0.3333, 0.2066], ["Ga", 0.8333, 0.6667, 0.2066], ["Ga", 0.8333, 0.1667, 0.2066], ["N", 0.1667, 0.6667, 0.2193], ["N", 0.3333, 1.0, 0.2193], ["N", 0.1667, 0.1667, 0.2193], ["N", 0.3333, 0.5, 0.2193], ["N", 0.5, 0.8333, 0.2193], ["N", 0.5, 0.3333, 0.2193], ["N", 0.6667, 0.6667, 0.2193], ["N", 0.8333, 1.0, 0.2193], ["N", 0.6667, 0.1667, 0.2193], ["N", 0.8333, 0.5, 0.2193], ["N", 0.0, 0.8333, 0.2193], ["N", 1.0, 0.3333, 0.2193], ["H", 0.3333, 1.0, 0.2396], ["H", 0.1667, 0.1667, 0.2396], ["H", 0.3333, 0.5, 0.2396], ["H", 0.5, 0.8333, 0.2396], ["H", 0.6667, 0.6667, 0.2396], ["H", 0.6667, 0.1667, 0.2396], ["H", 0.8333, 0.5, 0.2396], ["H", 0.0, 0.8333, 0.2396], ["H", 1.0, 0.3333, 0.2396], ["O", 0.3733, 0.7042, 0.9621], ["Nb", 0.6582, 0.237, 0.8435], ["Nb", 0.4204, 0.1679, 0.7388], ["O", 0.2447, 0.0864, 0.8726], ["O", 0.0809, 0.0262, 0.6791], ["O", 0.2855, 0.4179, 0.639], ["Nb", 0.0576, 0.8243, 0.9301], ["O", 0.7044, 0.3691, 0.5927], ["O", 0.6321, 0.8768, 0.5947], ["O", 0.7586, 0.5198, 0.6961], ["O", 0.8979, 0.0959, 0.6895], ["O", 0.7245, 0.0025, 0.6458], ["O", 0.4834, 0.1757, 0.9199], ["Nb", 0.3465, 0.0325, 0.6189], ["O", 0.1729, 0.8304, 0.9023], ["O", 0.8495, 0.6425, 0.7459], ["O", 0.489, 0.4688, 0.5949], ["O", 0.923, 0.6298, 0.9178], ["Nb", 0.5128, 0.8473, 0.9419], ["O", 0.4567, 0.9198, 0.914], ["O", 0.7402, 0.1838, 0.8738], ["Sr", 0.1703, 0.6024, 0.6964], ["O", 0.9062, 0.7147, 0.84], ["Nb", 0.7155, 0.5477, 0.8511], ["O", 0.3334, 0.19, 0.9651], ["O", 0.3766, 0.1495, 0.6987], ["O", 0.7264, 0.6641, 0.8827], ["O", 0.7663, 0.3066, 0.9209], ["O", 0.2464, 0.8418, 0.6876], ["Nb", 0.8538, 0.0324, 0.9435], ["O", 0.0089, 0.847, 0.7858], ["O", 0.8145, 0.6374, 0.9611], ["Nb", 0.0472, 0.7719, 0.8155], ["O", 0.3967, 0.857, 0.7863], ["O", 0.1343, 0.8148, 0.9618], ["O", 0.8533, 0.162, 0.9654], ["O", 0.5648, 0.0285, 0.8279], ["O", 0.7106, 0.0197, 0.92], ["O", 0.4356, 0.118, 0.7766], ["Nb", 0.7197, 0.6798, 0.9187], ["O", 0.1933, 0.8727, 0.5937], ["O", 0.9113, 0.6832, 0.5922], ["Nb", 0.3514, 0.3329, 0.6149], ["O", 0.2053, 0.0143, 0.7345], ["O", 0.4426, 0.9848, 0.7325], ["O", 0.8307, 0.5037, 0.6434], ["O", 0.0124, 0.3669, 0.7804], ["O", 0.6156, 0.2821, 0.7266], ["O", 0.317, 0.1627, 0.592], ["Nb", 0.8245, 0.4703, 0.9413], ["O", 0.1799, 0.0279, 0.9257], ["Sr", 0.541, 0.3862, 0.7932], ["Sr", 0.5808, 0.2836, 0.6733], ["Nb", 0.794, 0.4533, 0.7311], ["O", 0.4917, 0.0388, 0.591], ["O", 0.2345, 0.9016, 0.8251], ["O", 0.1443, 0.7633, 0.7489], ["O", 0.806, 0.2498, 0.8206], ["O", 0.3465, 0.6862, 0.7316], ["O", 0.6533, 0.3747, 0.8691], ["O", 0.772, 0.4012, 0.7698], ["O", 0.7569, 0.777, 0.6859], ["O", 0.9182, 0.9353, 0.7367], ["Nb", 0.0138, 0.8428, 0.6133], ["O", 0.4615, 0.9842, 0.6375], ["O", 0.0066, 0.8148, 0.7066], ["O", 0.2927, 0.6166, 0.5953], ["Nb", 0.6355, 0.019, 0.615], ["Nb", 0.8289, 0.3825, 0.6183], ["O", 0.7909, 0.1651, 0.5947], ["Nb", 0.8404, 0.1825, 0.6634], ["Nb", 0.0051, 0.8211, 0.7465], ["O", 0.1897, 0.321, 0.5946], ["O", 0.4958, 0.4759, 0.9646], ["Nb", 0.6296, 0.1301, 0.904], ["O", 0.0319, 0.6058, 0.8057], ["O", 0.1708, 0.3205, 0.965], ["Nb", 0.488, 0.3365, 0.9426], ["O", 0.9585, 0.4798, 0.9641], ["O", 0.6963, 0.8712, 0.964], ["O", 0.01, 0.1535, 0.9213], ["O", 0.7746, 0.2528, 0.6864], ["O", 0.1797, 0.9427, 0.6384], ["O", 0.1844, 0.6003, 0.647], ["O", 0.49, 0.2034, 0.8252], ["Nb", 0.8976, 0.4031, 0.7964], ["O", 0.9884, 0.9719, 0.5949], ["O", 0.7012, 0.2149, 0.6368], ["Nb", 0.4192, 0.0102, 0.8087], ["Nb", 0.2074, 0.9751, 0.6956], ["O", 0.5787, 0.5402, 0.8322], ["Nb", 0.3401, 0.821, 0.7497], ["Nb", 0.1737, 0.4897, 0.621], ["O", 0.7509, 0.4367, 0.8242], ["Nb", 0.9113, 0.9371, 0.6993], ["O", 0.8948, 0.7752, 0.6426], ["O", 0.6522, 0.3421, 0.9646], ["O", 0.0126, 0.0291, 0.9649], ["O", 0.4123, 0.3149, 0.7507], ["O", 0.5925, 0.5168, 0.6536], ["O", 0.0049, 0.4693, 0.5964], ["Nb", 0.1721, 0.1963, 0.9408], ["O", 0.9742, 0.3293, 0.6401], ["O", 0.6481, 0.4776, 0.9227], ["O", 0.5803, 0.7203, 0.9227], ["O", 0.8888, 0.856, 0.9248], ["Nb", 0.761, 0.6242, 0.6659], ["O", 0.3345, 0.3171, 0.9213], ["O", 0.4045, 0.2158, 0.6364], ["Nb", 0.3172, 0.0288, 0.8955], ["O", 0.5309, 0.9899, 0.9645], ["O", 0.951, 0.4609, 0.7225], ["O", 0.4884, 0.0836, 0.8751]]}, "definitions": "The barrier for holes is the channel's valence edge less the insulator's, and that for electrons is the insulator's conduction edge less the channel's. By our own rule, the glass's valence edge passes over one filled level for every 20 anions, which in oxides usually puts it 0.2 to 0.7 eV under the highest, and with nitrogen can put it further. Its conduction edge passes over up to as many empty levels that are spread over fewer than ten atoms.", "run_times": ["r²SCAN and HSE06 on the channel's crystal (4 atoms): 11 s on 16 vCPUs (Intel Xeon).", "melt, quench and vibrations of the glass with PET-MAD, 6 runs (97 atoms): 1,861 to 2,448 s each on 4 vCPUs (AMD EPYC).", "r²SCAN relaxation of the glass in the DFT code, 6 runs (97 atoms): 264 to 1,268 s each on 16 vCPUs (AMD EPYC, Intel Xeon).", "levels of the glass in the DFT code, once with HSE06 and twice with dielectric-dependent PBE0, 6 runs (97 atoms): 247 to 549 s each on 16 vCPUs (AMD EPYC).", "melt and quench of the insulator on the channel with PET-MAD, 10 runs (281 atoms): 1,310 to 5,133 s each on 16 vCPUs (AMD EPYC).", "r²SCAN relaxation of the stack in the DFT code, 10 runs (371 atoms): 496 to 934 s each on 16 vCPUs (AMD EPYC, Intel Xeon)."]}